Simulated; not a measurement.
{"formula": "Rb2OsCl5F", "space_group": "I4mm", "property": "effective masses", "method": {"name": "r²SCAN+rVV10 without spin–orbit coupling or phonons, as the bare bands' conductivity masses, averaged over each edge's carriers at 300 K", "program": "The DFT code and BoltzTraP2 26.3.1"}, "notes": ["A carrier's mass is the harmonic mean over directions.", "The distance to the next band is the least at one k-point, among the states within 0.1 eV of the edge.", "The moments are held in their order, which a real crystal may have lost at 300 K. Another order, even of nearly the same energy, can halve or double a heavy mass.", "Values are capped at 50 mₑ. A heavier mass is only rough, and the interpolation's noise can make it far too light.", "The remaining notes are on the crystal's structure and ground state.", "Without a U, the gap in r²SCAN+rVV10 of a compound with moments on an open d shell can be several times too narrow.", "With spin–orbit coupling a gap in r²SCAN+rVV10 is usually too narrow, so it needn't be nearer the real one than the gap without.", "The magnetic orders were compared without spin–orbit coupling, which is strong on Os, and can change which is lowest.", "r²SCAN+rVV10 can choose the wrong magnetic order, or give one to a crystal that really has none."], "caution": "Some of these results are doubtful; see the notes after them.", "values": {"electron_mass_mₑ": 31, "electron_masses_by_direction_mₑ": {"in the ab plane": 27, "along c": 45}, "electron_density_of_states_mass_mₑ": 16, "effective_density_of_conduction_states_at_300_K_per_cm3": 1.6e+21, "distance_to_the_next_conduction_band_of_its_spin_eV": 0.0, "hole_mass_mₑ": 2.4, "hole_masses_by_direction_mₑ": {"in the ab plane": 1.6, "along c": "over 50"}, "hole_density_of_states_mass_mₑ": 3.7, "effective_density_of_valence_states_at_300_K_per_cm3": 1.8e+20, "distance_to_the_next_valence_band_of_its_spin_eV": 0.48}, "structure": {"cell": {"a": 7.049, "c": 9.303}, "sites": [["Rb", "4b", 0, 0.5, 0], ["Os", "2a", 0, 0, 0.246], ["Cl", "2a", 0, 0, 0.0001], ["Cl", "8c", 0.2363, 0.2363, 0.2504], ["F", "2a", 0, 0, 0.4521]], "relaxed_in": "r²SCAN+rVV10", "starting_structure": "a calculated one from the Alexandria database"}, "ground_state": {"method": "r²SCAN+rVV10", "program": "dft", "energy_above_hull_meV_per_atom": 7, "magnetic_order": "antiferromagnetic"}, "notes_on_the_results": {"notes": ["Spin–orbit coupling, which is left out, takes much of r²SCAN+rVV10's gap, so the real masses may be far from these, and even several times lighter.", "Holes: 1.63 mₑ in the ab plane and 13000 along c, with a harmonic mean of 2.44. Their density-of-states mass, with all bands and valleys, is 3.65 mₑ. At the edge's own wavevector, the next band of its spin lies 0.48 eV lower. Among the states within 0.1 eV of the edge, that vertical distance is no smaller.", "The gap of these bands, 0.62 eV, is well under HSE06's, 1.84, so their edges may be other states than the real ones, or have other shapes.", "The magnetic cell is twice as large as the crystal's primitive cell. That folds the bands, so the next band can be the same one, brought from another wavevector.", "The remaining notes are on the crystal's structure and ground state.", "By the formula's charges, its Os has four 5d electrons, and in an octahedron spin–orbit coupling usually leaves such an ion with no moment (J = 0). So the real crystal may well have no moments on Os, and no order of them. In our tests K₂OsBr₆ and Ba₂YIrO₆ kept their moments even with the coupling, though both are really non-magnetic (Warzanowski et al., doi:10.1103/PhysRevB.108.125120, 2023; and Hammerath et al., arXiv:1707.06027, 2017)."], "on_the_method": {"known_error": "We have no test on magnets or on bands as narrow as its electrons', whose masses depend strongly on the functional, and whose real carriers often hop as small polarons."}}, "run_times": {"this_property": ["r²SCAN+rVV10 single point with band energies, 5 runs (18 atoms, 96 k-points, spin-polarised): from 16 s (bands at 52 k-points) to 2.0 min (bands at 320 k-points) on 16 vCPUs, summing to 5.6 min.", "BoltzTraP2, band interpolation and Boltzmann transport (18 atoms, 8 bands, 127 irreducible k-points): 4 s on 4 vCPUs (AMD EPYC).", "Together these used 90 vCPU-minutes."]}}